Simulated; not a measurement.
{"formula": "Na3LaS3", "space_group": "R-3", "property": "effective masses", "method": {"name": "r²SCAN+rVV10 without spin–orbit coupling or phonons, as the bare bands' conductivity masses, averaged over each edge's carriers at 300 K", "program": "The DFT code and BoltzTraP2 26.3.1", "known_error": "In our tests against HSE06 with spin–orbit coupling, r²SCAN's mean masses were 8% off for the electrons of 12 semiconductors and 13% off for the holes of nine, which were mostly too light."}, "notes": ["A carrier's mass is the harmonic mean over directions.", "The distance to the next band is the least at one k-point, among the states within 0.1 eV of the edge.", "Coordinates of k are in the reciprocal axes of the conventional cell.", "The remaining notes are on the crystal's structure and ground state.", "The gap in r²SCAN+rVV10 is typically 20 to 30% too narrow, by our tests."], "caution": "Some of these results are doubtful; see the notes after them.", "values": {"electron_mass_mₑ": 1.4, "electron_masses_by_direction_mₑ": {"in the ab plane": 1.1, "along c": 3.7}, "electron_density_of_states_mass_mₑ": 4.6, "effective_density_of_conduction_states_at_300_K_per_cm3": 2.5e+20, "conduction_bottom_at": "zone-boundary point k = (0, 0.5, 1)", "distance_to_the_next_conduction_band_eV": 0.14, "hole_mass_mₑ": 1.9, "hole_masses_by_direction_mₑ": {"in the ab plane": 5.3, "along c": 0.84}, "hole_density_of_states_mass_mₑ": 4.2, "effective_density_of_valence_states_at_300_K_per_cm3": 2.2e+20, "valence_top_at": "Γ", "distance_to_the_next_valence_band_eV": 0.09}, "structure": {"cell": {"a": 7.763, "c": 20.487}, "sites": [["Na", "18f", 0.0123, 0.2865, 0.1169], ["La", "6c", 0, 0, 0.3336], ["S", "18f", 0.0077, 0.3813, 0.9208]], "relaxed_in": "r²SCAN+rVV10", "starting_structure": "a calculated one from the Alexandria database"}, "ground_state": {"method": "r²SCAN+rVV10", "program": "dft", "energy_above_hull_meV_per_atom": 64, "magnetic_order": "none"}, "notes_on_the_results": {"notes": ["HSE06 puts the conduction bottom at Γ, so the electrons' masses may differ from these."]}, "run_times": {"this_property": ["r²SCAN+rVV10 single point with band energies, 5 runs (14 atoms, 3×3×3 k-mesh): from 5 s (bands at 30 k-points) to 22 s (bands at 320 k-points) on 16 vCPUs (Intel Xeon), summing to 75 s.", "r²SCAN+rVV10 single point with band energies (14 atoms, 3×3×3 k-mesh, bands at 2 k-points): 11 s on 4 vCPUs (Intel Xeon).", "BoltzTraP2, band interpolation and Boltzmann transport (14 atoms, 11 bands, 480 irreducible k-points): 7 s on 4 vCPUs (AMD EPYC).", "Together these used 21 vCPU-minutes."]}}